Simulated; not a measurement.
{"formula": "BaAgVS4", "space_group": "P2_1/m", "property": "Seebeck coefficient against doping and temperature", "of": {"carriers": "holes"}, "method": {"name": "Boltzmann equation at a constant relaxation time, on r²SCAN's bands with spin–orbit coupling and without rVV10", "program": "The DFT code and BoltzTraP2 26.3.1", "known_error": "In our only tests with gaps over 1 eV in r²SCAN, on three oxides and TiCoSb, whose gaps reach 2.2 eV, it fell short of all 14 measured coefficients, typically by a third. Our checks add no k-points between the lines that a note describes, so a value can occasionally be off by several times what they show, above all where many bands cross near an edge, as in a supercell."}, "notes": ["Each mass is that of one parabolic band with as many holes and the same conductivity or Seebeck coefficient. Those are of the holes alone, and count the undoped crystal's own among them.", "The values without an axis are for grains of all orientations side by side. In so low a symmetry the axes are the conductivity's principal ones, which are found anew at each doping and temperature.", "While one sign of carrier conducts, the coefficient depends on how the relaxation time changes with energy, and not on its length. The second set of values has scattering in proportion to the density of states, which in doped crystals missed measurements by more, nearly always falling short, and sometimes had the wrong sign.", "Doping only moves the Fermi level in the static crystal's bands, which is crude at 10²¹ per cm³. Phonon drag and polarons are left out, and whether the crystal can be so doped or so heated isn't calculated.", "The remaining notes are on the crystal's structure and ground state.", "r²SCAN+rVV10 puts Cu's and Ag's filled d levels too high, so such a compound's gap is typically 0.6 to 1.1 eV too narrow, and can close."], "caution": "Some of these results are doubtful; see the notes after them.", "values": {"net_doping_per_cm3": [1e+18, 1e+19, 1e+20, 1e+21], "seebeck_coefficient_microvolt_per_K": {"300 K": [607, 410, 222, 81], "600 K": [709, 511, 316, 140], "900 K": [596, 561, 367, 178]}, "seebeck_coefficient_with_scattering_by_density_of_states_microvolt_per_K": {"300 K": [545, 348, 163, 29], "600 K": [638, 440, 245, 71], "900 K": [504, 493, 299, 113]}, "seebeck_coefficient_by_axis_microvolt_per_K": {"best conducting": {"300 K": [599, 402, 212, 68], "600 K": [694, 496, 301, 125], "900 K": [606, 548, 353, 166]}, "second": {"300 K": [616, 419, 231, 97], "600 K": [727, 529, 334, 158], "900 K": [615, 577, 382, 191]}, "third": {"300 K": [618, 420, 231, 84], "600 K": [715, 517, 321, 140], "900 K": [546, 563, 369, 179]}}, "conductivity_over_relaxation_time_1e18_per_ohm_m_s": {"300 K": [0.019, 0.19, 1.9, 16], "600 K": [0.016, 0.16, 1.6, 14], "900 K": [0.016, 0.13, 1.2, 11]}, "conductivity_over_relaxation_time_by_axis_1e18_per_ohm_m_s": {"best conducting": {"300 K": [0.031, 0.31, 2.9, 22], "600 K": [0.023, 0.23, 2.2, 18], "900 K": [0.021, 0.17, 1.6, 14]}, "second": {"300 K": [0.017, 0.17, 1.7, 16], "600 K": [0.015, 0.15, 1.5, 14], "900 K": [0.017, 0.13, 1.3, 12]}, "third": {"300 K": [0.011, 0.11, 1.1, 10], "600 K": [0.0097, 0.096, 0.95, 8.4], "900 K": [0.01, 0.077, 0.76, 6.7]}}, "undoped_seebeck_coefficient_microvolt_per_K": {"600 K": 199, "900 K": 162}, "undoped_seebeck_coefficient_with_scattering_by_density_of_states_microvolt_per_K": {"600 K": 0, "900 K": 56}, "undoped_seebeck_coefficient_by_axis_microvolt_per_K": {"best conducting": {"600 K": 327, "900 K": 206}, "second": {"600 K": 167, "900 K": 184}, "third": {"600 K": null, "900 K": null}}, "undoped_conductivity_over_relaxation_time_1e18_per_ohm_m_s": {"600 K": 0.00014, "900 K": 0.0096}, "undoped_conductivity_over_relaxation_time_by_axis_1e18_per_ohm_m_s": {"best conducting": {"600 K": 0.00018, "900 K": 0.012}, "second": {"600 K": 0.00014, "900 K": 0.0099}, "third": {"600 K": 0.0001, "900 K": 0.0068}}, "undoped_carriers_of_each_sign_per_cm3": {"600 K": 5100000000000000.0, "900 K": 4.5e+17}, "fermi_level_below_the_valence_band_top_eV": {"300 K": [-0.12, -0.06, 0.01, 0.13], "600 K": [-0.3, -0.18, -0.06, 0.1], "900 K": [-0.5, -0.33, -0.15, 0.05]}, "conductivity_mass_in_electron_masses": {"300 K": [1.4, 1.5, 1.5, 1.7], "600 K": [1.8, 1.8, 1.8, 2.1], "900 K": [2.2, 2.2, 2.3, 2.6]}, "seebeck_mass_in_electron_masses": {"300 K": [2.4, 2.4, 2.5, 2.8], "600 K": [2.7, 2.7, 2.7, 2.8], "900 K": [2.7, 2.7, 2.7, 2.6]}, "highest_power_factor_over_relaxation_time_1e10_W_per_m_K2_s": {"300 K": 11, "600 K": 27, "900 K": 34}, "doping_at_that_power_factor_per_cm3": {"300 K": 4e+20, "600 K": 8e+20, "900 K": 1e+21}, "seebeck_coefficient_at_that_power_factor_microvolt_per_K": {"300 K": 129, "600 K": 158, "900 K": 178}, "gap_of_these_bands_eV": 1.12}, "structure": {"cell": {"a": 5.778, "b": 6.878, "c": 8.759, "beta": 108.04}, "sites": [["Ag", "2e", 0.2259, 0.25, 0.3926], ["Ba", "2e", 0.2239, 0.25, 0.9088], ["V", "2e", 0.6829, 0.25, 0.3019], ["S", "2e", 0.8362, 0.25, 0.1017], ["S", "2e", 0.9286, 0.25, 0.5396], ["S", "4f", 0.4545, -0.0018, 0.2687]], "relaxed_in": "r²SCAN+rVV10", "starting_structure": "a calculated one from the Alexandria database"}, "ground_state": {"method": "r²SCAN+rVV10", "program": "dft", "energy_above_hull_meV_per_atom": 45, "magnetic_order": "none"}, "notes_on_the_results": {"notes": ["The undoped crystal's own electrons and holes change the coefficient by 10 μV/K or more up to 10¹⁸ per cm³ at 900 K, and the second set's often at heavier doping and lower temperature too. Those values hang on the gap, and on giving electrons and holes the same relaxation time. r²SCAN usually makes a gap too narrow. HSE06 gives these bands a gap of 1.83 eV.", "The bands have a gap of 1.12 eV, against a gap of 1.13 eV without spin–orbit coupling.", "Within 0.3 eV of their top, the valence bands have maxima at a point near k = (0.5, 0.08, 0) (one valley), at the zone-boundary point k = (0.5, 0, 0) (one valley, 0.03 eV lower), at a point near k = (0.1, 0.5, 0.21) (2 valleys, 0.23 eV lower) and at a point near k = (0.47, 0, −0.58) (2 valleys, 0.25 eV lower). Here k is in the reciprocal axes of the conventional cell. Valleys with a barrier of under 15 meV between them count as one. Where two bands cross, the interpolation can make the crossing look like a valley.", "The sums count the calculated bands' states within 1.2 eV of the band edges, with BoltzTraP2's limit on the Fermi function's argument (fd._FD_XMAX) set to 60. For the second set, our script finds the mean squared velocity at each energy in bins of 0.005 meV, on up to eight randomly shifted k-meshes.", "BoltzTraP2 interpolated the bands from 521 k-points that symmetry leaves distinct, and misses further points near the edges by about 1 meV. The crystal's lattice planes lie up to 8.3 Å apart, so each k-point near a band edge was put on a line of 12 across the zone, at right angles to those planes. As a check, the sums were repeated with lines of half as many, and with a Fourier series that is smoother from one line to the next, each time with other random shifts. That changes the given tables of Seebeck coefficients and conductivities by 5% or less, with a coefficient's size taken as at least 86 μV/K and at most 500. Any that it changes by over 5%, or doesn't give, is null, as is an axis's coefficient wherever its conductivity is. So is any mass or power factor that rests on one, or itself changes by over 10%, or whose best doping isn't settled.", "The undoped values hang on the gap, and the coefficient above all on the assumption that electrons and holes have the same relaxation time. At 600 K they hold only for a perfect crystal, since a real one's defects can outnumber so few carriers. At 300 K so few carriers cross the gap that they aren't given.", "The highest power factor is sought among the dopings of 10¹⁷ to 10²¹ per cm³ that give the coefficient the carriers' own sign, and leave the Fermi level within 0.5 eV of the gap. At 900 K it is still rising at one of those limits."]}, "run_times": {"this_property": ["r²SCAN single point (14 atoms, 30 k-points): 10 s on 4 vCPUs (AMD EPYC).", "r²SCAN single point (14 atoms, 144 k-points): 12 s on 16 vCPUs (AMD EPYC).", "r²SCAN single point with band energies (14 atoms, 30 k-points, bands at 74 k-points): 12 s on 16 vCPUs (AMD EPYC).", "r²SCAN single point with band energies, 3 runs (14 atoms, 30 k-points): from 10 s (bands at 8 k-points) to 12 s (bands at 11 k-points) on 4 vCPUs (AMD EPYC), summing to 33 s.", "r²SCAN+SOC single point with band energies, 3 runs (14 atoms, 30 k-points): from 16 s (bands at 5 k-points) to 90 s (bands at 124 k-points) on 16 vCPUs (Intel Xeon), summing to 2.5 min.", "r²SCAN+SOC single point with band energies, 2 runs (14 atoms, 30 k-points, bands at 195 k-points): 2.5 to 2.7 min each on 16 vCPUs (Intel Xeon).", "BoltzTraP2, band interpolation and Boltzmann transport, 3 runs (14 atoms, 13 bands): from 15 s (521 irreducible k-points) to 17 s (275 irreducible k-points) on 4 vCPUs (AMD EPYC), summing to 48 s.", "BoltzTraP2, band interpolation and search for valleys (14 atoms, 13 bands, 137 irreducible k-points): 3 s on 4 vCPUs (AMD EPYC).", "Together these used 2.3 vCPU-hours."]}}